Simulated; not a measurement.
{"pair": "H–Se", "atomic_numbers": [1, 34], "series": ["Short-range repulsion between H and another atom", "Short-range repulsion between Se and another atom"], "about": "The energy of two neutral atoms as they're pushed together, over that of the separate atoms in the same method. It sets how an ion scatters and slows in plasma etching, sputtering and implantation. Each value is that of the lowest electronic state found with the nuclei at rest. A real collision can be too fast to stay in that state, and can eject electrons, and in a solid the neighbours change the last few eV.", "method": "All-electron calculations in PySCF, spin-unrestricted, with scalar relativity (spin-free X2C), Gaussian nuclei, density fitting and no spin–orbit coupling. The basis is Dyall's uncontracted all-electron triple-zeta one, to which we added even-tempered diffuse functions, and d and f functions in its gaps. It has no counterpoise correction. Of the functionals, r²SCAN is the main one, and only ωB97M-V has a term for dispersion.", "search": "At each distance r²SCAN searched the spins and the numbers of filled σ, π, δ and φ orbitals, in the like double-zeta basis, with real orbitals and the symmetry C2v. It moved one electron at a time, tried the neighbouring distances' configurations and orbitals, and tried opposite spins on the two atoms. The other methods ranked up to twelve of its configurations within 2 eV of its lowest, in that basis. Its own lowest few and each of theirs were then run in the triple-zeta basis, where each method gives its lowest. They all start from r²SCAN's orbitals, so they can miss a state that it puts higher or lacks, as where Hartree–Fock would part the two spins further, or slide into another of the same symmetry. No solution's stability was tested, so one may be a saddle point, and too high. For each free atom, up to eight within 2 eV were run in every method. A d-block atom was also run from every high-spin filling of its s and d orbitals, and of their hybrids. Under about 100 eV, Hartree–Fock then made a like search of its own for the pair, and gives the lower of its two results. MP2 and CCSD(T) weren't run on that search's states.", "correlated_methods": "CCSD(T) is unrestricted MP2 in the triple-zeta basis, plus the difference between CCSD(T) and MP2 in the double-zeta one, without its highest empty orbitals. For the pair it's the lowest over the configurations that are lowest in r²SCAN, ωB97M-V or MP2. A run with an amplitude over 0.6 has broken down, and isn't counted, for the pair or for an atom. CCSD(T) also needs the same Hartree–Fock determinant in both bases. So under 100 eV it isn't given where a jump in the difference between their MP2 correlation energies suggests otherwise, as at about 0.2% of points. MP2 and CCSD(T) correlate all 35 electrons.", "formulas": "ZBL, Kr–C and Molière aren't calculations of this pair. They're the general screened Coulomb formulas that simulators of sputtering and implantation use, with the last two on Firsov's screening length, as in SDTrimSP's manual (Mutzke et al., report IPP 2019-02).", "numerical_checks": "A sample of 89 pairs was searched again, about twice as widely. Atoms with open d shells are the hardest to search, and there is one such atom in 39 of those pairs, and two in 14. Of the sample's 1845 distances, the second search was over 0.05 eV lower at 5 (at worst by 0.08 eV, for Mg–La at 2.2 Å, or 4% of its energy of 2.11 eV), and the first at 4 (at worst by 0.12 eV, for Br–Zr at 2 Å, or 7.1% of its energy of -1.67 eV). At 24 test geometries of 12 pairs, a much finer grid, exact integrals on the same density, and dropping fewer nearly dependent functions each moved r²SCAN's repulsion by at most 0.004 eV, and at most 0.7%.", "lab_check": "This sort of pair hasn't been checked against measurements, which we have only for pairs of noble gases. Pairs of noble gases missed our check against 26 curves of 14 pairs, which were fitted to the scattering of fast beams between 1954 and 1974, and mostly come from one review (Leonas, Sov. Phys. Usp. 15, 266 (1973)). At the middles of those curves, from 0.4 to 78 eV, r²SCAN's closest approach is off by a mean 5.4% (the mark was 5%, the signed mean is +3.7% and the worst 13%), CCSD(T)'s by 5.4% and the ZBL formula's by 9.7%. In its changes between pairs, of a mean 0.61 Å, r²SCAN is off by 21% (the mark was a third), with the right sign in 219 of the 222 over 0.1 Å.", "free_atoms_in_r²SCAN": {"H": {"spin": 1, "highest_filled_level_eV": -8.03}, "Se": {"spin": 2, "highest_filled_level_eV": -5.98}}, "energies_eV": [{"distance_Å": 0.05, "r²SCAN": 6614.8, "LDA": 6615.0, "PBE0": 6614.9, "ωB97M-V": 6615.0, "Hartree–Fock": 6615.9, "MP2": 6614.8, "CCSD(T)": 6614.7, "ZBL": 6830.1, "Kr–C": 6883.7, "Molière": 6547.8}, {"distance_Å": 0.07, "r²SCAN": 4147.8, "LDA": 4147.8, "PBE0": 4147.8, "ωB97M-V": 4147.8, "Hartree–Fock": 4148.8, "MP2": 4147.7, "CCSD(T)": 4147.6, "ZBL": 4315.6, "Kr–C": 4338.4, "Molière": 4128.1}, {"distance_Å": 0.1, "r²SCAN": 2435.9, "LDA": 2435.6, "PBE0": 2435.9, "ωB97M-V": 2435.9, "Hartree–Fock": 2436.9, "MP2": 2435.8, "CCSD(T)": 2435.7, "ZBL": 2552.2, "Kr–C": 2553.0, "Molière": 2436.5}, {"distance_Å": 0.125, "r²SCAN": 1702.1, "LDA": 1701.6, "PBE0": 1702.1, "ωB97M-V": 1702.1, "Hartree–Fock": 1703.1, "MP2": 1702.0, "CCSD(T)": 1701.8, "ZBL": 1792.9, "Kr–C": 1787.3, "Molière": 1709.2}, {"distance_Å": 0.15, "r²SCAN": 1241.7, "LDA": 1241.2, "PBE0": 1241.6, "ωB97M-V": 1241.7, "Hartree–Fock": 1242.6, "MP2": 1241.5, "CCSD(T)": 1241.3, "ZBL": 1321.4, "Kr–C": 1314.6, "Molière": 1258.9}, {"distance_Å": 0.2, "r²SCAN": 712.4, "LDA": 712.2, "PBE0": 712.5, "ωB97M-V": 712.4, "Hartree–Fock": 713.1, "MP2": 712.2, "CCSD(T)": 712.0, "ZBL": 787.2, "Kr–C": 783.9, "Molière": 753.2}, {"distance_Å": 0.25, "r²SCAN": 439.2, "LDA": 439.1, "PBE0": 439.3, "ωB97M-V": 439.2, "Hartree–Fock": 439.9, "MP2": 439.0, "CCSD(T)": 438.8, "ZBL": 507.9, "Kr–C": 508.7, "Molière": 492.6}, {"distance_Å": 0.3, "r²SCAN": 288.0, "LDA": 287.9, "PBE0": 288.1, "ωB97M-V": 288.0, "Hartree–Fock": 288.8, "MP2": 287.8, "CCSD(T)": 287.7, "ZBL": 345.4, "Kr–C": 348.9, "Molière": 342.5}, {"distance_Å": 0.35, "r²SCAN": 199.3, "LDA": 199.0, "PBE0": 199.4, "ωB97M-V": 199.3, "Hartree–Fock": 200.2, "MP2": 199.1, "CCSD(T)": 199.0, "ZBL": 244.0, "Kr–C": 248.7, "Molière": 249.0}, {"distance_Å": 0.4, "r²SCAN": 143.9, "LDA": 143.4, "PBE0": 144.0, "ωB97M-V": 143.9, "Hartree–Fock": 145.1, "MP2": 143.8, "CCSD(T)": 143.7, "ZBL": 177.5, "Kr–C": 182.5, "Molière": 187.2}, {"distance_Å": 0.45, "r²SCAN": 107.0, "LDA": 106.4, "PBE0": 107.2, "ωB97M-V": 107.1, "Hartree–Fock": 108.4, "MP2": 107.0, "CCSD(T)": 107.0, "ZBL": 132.3, "Kr–C": 136.9, "Molière": 144.4}, {"distance_Å": 0.5, "r²SCAN": 81.0, "LDA": 80.36, "PBE0": 81.2, "ωB97M-V": 81.13, "Hartree–Fock": 82.58, "MP2": 81.01, "CCSD(T)": 81.06, "ZBL": 100.5, "Kr–C": 104.6, "Molière": 113.6}, {"distance_Å": 0.6, "r²SCAN": 47.1, "LDA": 46.46, "PBE0": 47.32, "ωB97M-V": 47.24, "Hartree–Fock": 48.78, "MP2": 47.17, "CCSD(T)": 47.24, "ZBL": 60.9, "Kr–C": 63.81, "Molière": 73.4}, {"distance_Å": 0.7, "r²SCAN": 26.84, "LDA": 26.27, "PBE0": 27.05, "ωB97M-V": 26.95, "Hartree–Fock": 28.41, "MP2": 26.91, "CCSD(T)": 26.97, "ZBL": 38.77, "Kr–C": 40.73, "Molière": 49.35}, {"distance_Å": 0.8, "r²SCAN": 14.4, "LDA": 13.9, "PBE0": 14.58, "ωB97M-V": 14.48, "Hartree–Fock": 15.82, "MP2": 14.47, "CCSD(T)": 14.49, "ZBL": 25.63, "Kr–C": 26.94, "Molière": 34.08}, {"distance_Å": 0.9, "r²SCAN": 6.768, "LDA": 6.309, "PBE0": 6.925, "ωB97M-V": 6.824, "Hartree–Fock": 8.064, "MP2": 6.835, "CCSD(T)": 6.832, "ZBL": 17.44, "Kr–C": 18.34, "Molière": 23.98}, {"distance_Å": 1.0, "r²SCAN": 2.131, "LDA": 1.69, "PBE0": 2.265, "ωB97M-V": 2.175, "Hartree–Fock": 3.344, "MP2": 2.21, "CCSD(T)": 2.183, "ZBL": 12.15, "Kr–C": 12.78, "Molière": 17.12}, {"distance_Å": 1.1, "r²SCAN": -0.625, "LDA": -1.068, "PBE0": -0.51, "ωB97M-V": -0.586, "Hartree–Fock": 0.539, "MP2": -0.526, "CCSD(T)": -0.576, "ZBL": 8.625, "Kr–C": 9.076, "Molière": 12.35}, {"distance_Å": 1.2, "r²SCAN": -2.194, "LDA": -2.65, "PBE0": -2.094, "ωB97M-V": -2.156, "Hartree–Fock": -1.052, "MP2": -2.07, "CCSD(T)": -2.14, "ZBL": 6.221, "Kr–C": 6.547, "Molière": 8.984}], "closest_approach": {"about": "The turning point of a head-on collision with that energy in the centre-of-mass frame, by interpolating each method's energies.", "values": [{"energy_eV": 1, "distance_Å": {"r²SCAN": 1.035, "LDA": 1.021, "PBE0": 1.039, "ωB97M-V": 1.036, "Hartree–Fock": 1.079, "MP2": 1.038, "CCSD(T)": 1.036, "ZBL": 1.843, "Kr–C": 1.845, "Molière": 1.943}, "formulas'_errors_in_%_of_r²SCAN's_distance": {"ZBL": 78.1, "Kr–C": 78.3, "Molière": 87.8}, "of_the_methods_but_Hartree–Fock": {"spread_in_%_of_r²SCAN's_distance": 1.8, "against_ZBL": "all stop the atoms closer together"}}, {"energy_eV": 3, "distance_Å": {"r²SCAN": 0.977, "LDA": 0.966, "PBE0": 0.98, "ωB97M-V": 0.978, "Hartree–Fock": 1.01, "MP2": 0.979, "CCSD(T)": 0.978, "ZBL": 1.439, "Kr–C": 1.455, "Molière": 1.561}, "formulas'_errors_in_%_of_r²SCAN's_distance": {"ZBL": 47.3, "Kr–C": 48.9, "Molière": 59.8}, "of_the_methods_but_Hartree–Fock": {"spread_in_%_of_r²SCAN's_distance": 1.5, "against_ZBL": "all stop the atoms closer together"}}, {"energy_eV": 10, "distance_Å": {"r²SCAN": 0.852, "LDA": 0.845, "PBE0": 0.854, "ωB97M-V": 0.852, "Hartree–Fock": 0.87, "MP2": 0.852, "CCSD(T)": 0.853, "ZBL": 1.056, "Kr–C": 1.071, "Molière": 1.166}, "formulas'_errors_in_%_of_r²SCAN's_distance": {"ZBL": 24.0, "Kr–C": 25.8, "Molière": 36.9}, "of_the_methods_but_Hartree–Fock": {"spread_in_%_of_r²SCAN's_distance": 1.0, "against_ZBL": "all stop the atoms closer together"}}, {"energy_eV": 30, "distance_Å": {"r²SCAN": 0.681, "LDA": 0.677, "PBE0": 0.682, "ωB97M-V": 0.681, "Hartree–Fock": 0.69, "MP2": 0.681, "CCSD(T)": 0.682, "ZBL": 0.761, "Kr–C": 0.773, "Molière": 0.836}, "formulas'_errors_in_%_of_r²SCAN's_distance": {"ZBL": 11.8, "Kr–C": 13.6, "Molière": 22.8}, "of_the_methods_but_Hartree–Fock": {"spread_in_%_of_r²SCAN's_distance": 0.7, "against_ZBL": "all stop the atoms closer together"}}, {"energy_eV": 100, "distance_Å": {"r²SCAN": 0.462, "LDA": 0.4609, "PBE0": 0.4623, "ωB97M-V": 0.4622, "Hartree–Fock": 0.4646, "MP2": 0.4619, "CCSD(T)": 0.462, "ZBL": 0.501, "Kr–C": 0.509, "Molière": 0.528}, "formulas'_errors_in_%_of_r²SCAN's_distance": {"ZBL": 8.4, "Kr–C": 10.1, "Molière": 14.3}, "of_the_methods_but_Hartree–Fock": {"spread_in_%_of_r²SCAN's_distance": 0.3, "against_ZBL": "all stop the atoms closer together"}}, {"energy_eV": 300, "distance_Å": {"r²SCAN": 0.2948, "LDA": 0.2948, "PBE0": 0.2949, "ωB97M-V": 0.2948, "Hartree–Fock": 0.2952, "MP2": 0.2948, "CCSD(T)": 0.2947, "ZBL": 0.3197, "Kr–C": 0.3217, "Molière": 0.32}, "formulas'_errors_in_%_of_r²SCAN's_distance": {"ZBL": 8.4, "Kr–C": 9.1, "Molière": 8.6}, "of_the_methods_but_Hartree–Fock": {"spread_in_%_of_r²SCAN's_distance": 0.1, "against_ZBL": "all stop the atoms closer together"}}, {"energy_eV": 1000, "distance_Å": {"r²SCAN": 0.1685, "LDA": 0.1685, "PBE0": 0.1685, "ωB97M-V": 0.1685, "Hartree–Fock": 0.1686, "MP2": 0.1685, "CCSD(T)": 0.1684, "ZBL": 0.1757, "Kr–C": 0.1752, "Molière": 0.1711}, "formulas'_errors_in_%_of_r²SCAN's_distance": {"ZBL": 4.3, "Kr–C": 4.0, "Molière": 1.6}, "of_the_methods_but_Hartree–Fock": {"spread_in_%_of_r²SCAN's_distance": 0.0, "against_ZBL": "all stop the atoms closer together"}}, {"energy_eV": 3000, "distance_Å": {"r²SCAN": 0.0873, "LDA": 0.0873, "PBE0": 0.0873, "ωB97M-V": 0.0873, "Hartree–Fock": 0.0873, "MP2": 0.0873, "CCSD(T)": 0.0873, "ZBL": 0.0899, "Kr–C": 0.09, "Molière": 0.0872}, "formulas'_errors_in_%_of_r²SCAN's_distance": {"ZBL": 3.0, "Kr–C": 3.2, "Molière": -0.1}, "of_the_methods_but_Hartree–Fock": {"spread_in_%_of_r²SCAN's_distance": 0.0, "against_ZBL": "all stop the atoms closer together"}}]}, "momentum_transfer_cross_section": {"about": "The classical scattering integral of 1 − cos θ over the impact area, at that energy in the centre-of-mass frame, by our own quadrature. A calculated curve counts only where it's positive, so the pair's attraction is left out. The nuclear stopping is the energy that the moving atom loses to one at rest, integrated over the impact area, and so is that area times half its loss in a head-on collision. It's for the elements' mean masses, and leaves out electronic stopping.", "values": [{"energy_eV": 100, "area_Å²": {"r²SCAN": 0.907, "LDA": 0.901, "PBE0": 0.909, "ωB97M-V": 0.908, "Hartree–Fock": 0.922, "MP2": 0.907, "CCSD(T)": 0.908, "ZBL": 1.05, "Kr–C": 1.09, "Molière": 1.23}, "formulas'_errors_in_%_of_r²SCAN's_area": {"ZBL": 16.3, "Kr–C": 20.2, "Molière": 35.2}, "nuclear_stopping": {"H on Se": {"energy_in_the_laboratory_eV": 101, "eV_Å²": {"r²SCAN": 2.29, "ZBL": 2.66}}, "Se on H": {"energy_in_the_laboratory_eV": 7934, "eV_Å²": {"r²SCAN": 179.0, "ZBL": 208.0}}}}, {"energy_eV": 300, "area_Å²": {"r²SCAN": 0.393, "LDA": 0.393, "PBE0": 0.394, "ωB97M-V": 0.394, "Hartree–Fock": 0.395, "MP2": 0.393, "CCSD(T)": 0.393, "ZBL": 0.459, "Kr–C": 0.47, "Molière": 0.486}, "formulas'_errors_in_%_of_r²SCAN's_area": {"ZBL": 16.7, "Kr–C": 19.4, "Molière": 23.5}, "nuclear_stopping": {"H on Se": {"energy_in_the_laboratory_eV": 304, "eV_Å²": {"r²SCAN": 2.97, "ZBL": 3.47}}, "Se on H": {"energy_in_the_laboratory_eV": 23803, "eV_Å²": {"r²SCAN": 233.0, "ZBL": 272.0}}}}, {"energy_eV": 1000, "area_Å²": {"r²SCAN": 0.138, "LDA": 0.138, "PBE0": 0.138, "ωB97M-V": 0.138, "Hartree–Fock": 0.138, "MP2": 0.138, "CCSD(T)": 0.138, "ZBL": 0.155, "Kr–C": 0.156, "Molière": 0.152}, "formulas'_errors_in_%_of_r²SCAN's_area": {"ZBL": 12.6, "Kr–C": 12.9, "Molière": 9.7}, "nuclear_stopping": {"H on Se": {"energy_in_the_laboratory_eV": 1013, "eV_Å²": {"r²SCAN": 3.48, "ZBL": 3.92}}, "Se on H": {"energy_in_the_laboratory_eV": 79344, "eV_Å²": {"r²SCAN": 273.0, "ZBL": 307.0}}}}, {"energy_eV": 3000, "area_Å²": {"r²SCAN": 0.0438, "LDA": 0.0438, "PBE0": 0.0438, "ωB97M-V": 0.0438, "Hartree–Fock": 0.0438, "MP2": 0.0438, "CCSD(T)": 0.0438, "ZBL": 0.0472, "Kr–C": 0.0471, "Molière": 0.0448}, "formulas'_errors_in_%_of_r²SCAN's_area": {"ZBL": 7.7, "Kr–C": 7.5, "Molière": 2.2}, "nuclear_stopping": {"H on Se": {"energy_in_the_laboratory_eV": 3038, "eV_Å²": {"r²SCAN": 3.31, "ZBL": 3.57}}, "Se on H": {"energy_in_the_laboratory_eV": 238033, "eV_Å²": {"r²SCAN": 260.0, "ZBL": 280.0}}}}]}, "electronic_states": {"about": "In r²SCAN. The screening is the energy as a share of the bare nuclei's repulsion. The spin is the excess of electrons with one spin over those with the other, or 2S. Where S² is well over S(S + 1), the determinant mixes several spin states, and its spin needn't be the true ground state's. Other methods' spins are given where their lowest configuration's differs. A dipole is positive if the second atom's end is. The next configuration's energy is over the lowest's, and is given only where one that was run lies within 1 eV. It has to differ in its numbers of σ, π, δ or φ electrons, or of doubly filled orbitals.", "values": [{"distance_Å": 0.05, "screening": 0.676, "electrons": "16 σ, 15 π, 4 δ", "spin": 1, "S²": 0.75, "highest_filled_level_eV": -7.61, "dipole_D": -0.29, "next_configuration_eV": 0.45, "starts_tried": 5}, {"distance_Å": 0.07, "screening": 0.593, "electrons": "16 σ, 15 π, 4 δ", "spin": 1, "S²": 0.75, "highest_filled_level_eV": -7.58, "dipole_D": -0.29, "next_configuration_eV": 0.42, "starts_tried": 6}, {"distance_Å": 0.1, "screening": 0.498, "electrons": "16 σ, 15 π, 4 δ", "spin": 1, "S²": 0.75, "highest_filled_level_eV": -7.55, "dipole_D": -0.22, "next_configuration_eV": 0.43, "starts_tried": 6}, {"distance_Å": 0.125, "screening": 0.435, "electrons": "16 σ, 15 π, 4 δ", "spin": 1, "S²": 0.75, "highest_filled_level_eV": -7.5, "dipole_D": -0.19, "next_configuration_eV": 0.55, "starts_tried": 6}, {"distance_Å": 0.15, "screening": 0.38, "electrons": "16 σ, 15 π, 4 δ", "spin": 1, "S²": 0.75, "highest_filled_level_eV": -7.44, "dipole_D": -0.19, "next_configuration_eV": 0.71, "starts_tried": 6}, {"distance_Å": 0.2, "screening": 0.291, "electrons": "16 σ, 15 π, 4 δ", "spin": 1, "S²": 0.75, "highest_filled_level_eV": -7.35, "dipole_D": -0.25, "next_configuration_eV": 0.95, "starts_tried": 6}, {"distance_Å": 0.25, "screening": 0.224, "electrons": "16 σ, 15 π, 4 δ", "spin": 1, "S²": 0.75, "highest_filled_level_eV": -7.32, "dipole_D": -0.31, "starts_tried": 6}, {"distance_Å": 0.3, "screening": 0.176, "electrons": "16 σ, 15 π, 4 δ", "spin": 1, "S²": 0.75, "highest_filled_level_eV": -7.3, "dipole_D": -0.38, "starts_tried": 6}, {"distance_Å": 0.35, "screening": 0.142, "electrons": "16 σ, 15 π, 4 δ", "spin": 1, "S²": 0.75, "highest_filled_level_eV": -7.26, "dipole_D": -0.46, "starts_tried": 6}, {"distance_Å": 0.4, "screening": 0.118, "electrons": "16 σ, 15 π, 4 δ", "spin": 1, "S²": 0.75, "highest_filled_level_eV": -7.18, "dipole_D": -0.55, "starts_tried": 6}, {"distance_Å": 0.45, "screening": 0.0984, "electrons": "16 σ, 15 π, 4 δ", "spin": 1, "S²": 0.75, "highest_filled_level_eV": -7.06, "dipole_D": -0.66, "starts_tried": 6}, {"distance_Å": 0.5, "screening": 0.0827, "electrons": "16 σ, 15 π, 4 δ", "spin": 1, "S²": 0.75, "highest_filled_level_eV": -6.93, "dipole_D": -0.76, "starts_tried": 6}, {"distance_Å": 0.6, "screening": 0.0577, "electrons": "16 σ, 15 π, 4 δ", "spin": 1, "S²": 0.75, "highest_filled_level_eV": -6.67, "dipole_D": -0.88, "starts_tried": 6}, {"distance_Å": 0.7, "screening": 0.0384, "electrons": "16 σ, 15 π, 4 δ", "spin": 1, "S²": 0.75, "highest_filled_level_eV": -6.49, "dipole_D": -0.9, "starts_tried": 5}, {"distance_Å": 0.8, "screening": 0.0235, "electrons": "16 σ, 15 π, 4 δ", "spin": 1, "S²": 0.75, "highest_filled_level_eV": -6.37, "dipole_D": -0.87, "starts_tried": 5}, {"distance_Å": 0.9, "screening": 0.0124, "electrons": "16 σ, 15 π, 4 δ", "spin": 1, "S²": 0.75, "highest_filled_level_eV": -6.29, "dipole_D": -0.81, "starts_tried": 5}, {"distance_Å": 1.0, "screening": 0.00435, "electrons": "16 σ, 15 π, 4 δ", "spin": 1, "S²": 0.75, "highest_filled_level_eV": -6.23, "dipole_D": -0.75, "starts_tried": 5}, {"distance_Å": 1.1, "screening": -0.0014, "electrons": "16 σ, 15 π, 4 δ", "spin": 1, "S²": 0.75, "highest_filled_level_eV": -6.18, "dipole_D": -0.68, "starts_tried": 5}, {"distance_Å": 1.2, "screening": -0.00538, "electrons": "16 σ, 15 π, 4 δ", "spin": 1, "S²": 0.75, "highest_filled_level_eV": -6.14, "dipole_D": -0.63, "starts_tried": 5}]}, "convergence_with_the_basis": [{"distance_Å": 0.1, "r²SCAN_eV": {"double_zeta": 2437.2, "triple_zeta": 2435.9, "quadruple_zeta": 2435.8}, "triple_over_quadruple_in_%": 0.0}, {"distance_Å": 0.3, "r²SCAN_eV": {"double_zeta": 288.6, "triple_zeta": 288.0, "quadruple_zeta": 287.8}, "triple_over_quadruple_in_%": 0.0}, {"distance_Å": 0.7, "r²SCAN_eV": {"double_zeta": 26.93, "triple_zeta": 26.84, "quadruple_zeta": 26.78}, "triple_over_quadruple_in_%": 0.2}, {"distance_Å": 1.0, "r²SCAN_eV": {"double_zeta": 2.203, "triple_zeta": 2.131, "quadruple_zeta": 2.12}, "triple_over_quadruple_in_%": 0.6}], "against_VASP": {"about": "How close VASP's PAW files can come. These are other runs than those above: r²SCAN without spin and with Fermi smearing of 0.3 eV, for the pair and its atoms, so that both codes treat spin and occupations alike. The values are free energies. VASP had its PBE-made files, a cubic box of 11 Å and the stated cutoff. Its error is against PySCF with all electrons, and includes those of its frozen cores, its overlapping spheres, its cutoff and its box, and that of PySCF's basis. The box's reached 3.5% in tests with Cs, at 3 eV. VASP's error is given as a percentage only where the all-electron repulsion is over 3 eV. A null is a run that didn't converge or finish, as VASP's may not where its spheres overlap far.", "values": [{"distance_Å": 0.35, "all_electrons_eV": 198.1, "VASP_eV": {"H and Se at 400 eV": 137.2, "H_h_GW and Se_sv_GW at 900 eV": 331.7}, "error_in_%": {"H and Se at 400 eV": -30.7, "H_h_GW and Se_sv_GW at 900 eV": 67.5}}, {"distance_Å": 0.4, "all_electrons_eV": 142.7, "VASP_eV": {"H and Se at 400 eV": 106.5, "H_h_GW and Se_sv_GW at 900 eV": 235.8}, "error_in_%": {"H and Se at 400 eV": -25.4, "H_h_GW and Se_sv_GW at 900 eV": 65.2}}, {"distance_Å": 0.45, "all_electrons_eV": 105.8, "VASP_eV": {"H and Se at 400 eV": 82.92, "H_h_GW and Se_sv_GW at 900 eV": 168.1}, "error_in_%": {"H and Se at 400 eV": -21.6, "H_h_GW and Se_sv_GW at 900 eV": 58.9}}, {"distance_Å": 0.5, "all_electrons_eV": 79.82, "VASP_eV": {"H and Se at 400 eV": 64.56, "H_h_GW and Se_sv_GW at 900 eV": 120.0}, "error_in_%": {"H and Se at 400 eV": -19.1, "H_h_GW and Se_sv_GW at 900 eV": 50.3}}, {"distance_Å": 0.6, "all_electrons_eV": 45.92, "VASP_eV": {"H and Se at 400 eV": 38.62, "H_h_GW and Se_sv_GW at 900 eV": 60.94}, "error_in_%": {"H and Se at 400 eV": -15.9, "H_h_GW and Se_sv_GW at 900 eV": 32.7}}, {"distance_Å": 0.7, "all_electrons_eV": 25.66, "VASP_eV": {"H and Se at 400 eV": 22.19, "H_h_GW and Se_sv_GW at 900 eV": 30.49}, "error_in_%": {"H and Se at 400 eV": -13.5, "H_h_GW and Se_sv_GW at 900 eV": 18.8}}, {"distance_Å": 0.8, "all_electrons_eV": 13.22, "VASP_eV": {"H and Se at 400 eV": 11.72, "H_h_GW and Se_sv_GW at 900 eV": 14.5}, "error_in_%": {"H and Se at 400 eV": -11.3, "H_h_GW and Se_sv_GW at 900 eV": 9.7}}, {"distance_Å": 0.9, "all_electrons_eV": 5.579, "VASP_eV": {"H and Se at 400 eV": 5.039, "H_h_GW and Se_sv_GW at 900 eV": 5.83}, "error_in_%": {"H and Se at 400 eV": -9.7, "H_h_GW and Se_sv_GW at 900 eV": 4.5}}, {"distance_Å": 1.0, "all_electrons_eV": 0.94, "VASP_eV": {"H and Se at 400 eV": 0.803, "H_h_GW and Se_sv_GW at 900 eV": 0.972}}, {"distance_Å": 1.1, "all_electrons_eV": -1.819, "VASP_eV": {"H and Se at 400 eV": -1.821, "H_h_GW and Se_sv_GW at 900 eV": -1.813}}, {"distance_Å": 1.2, "all_electrons_eV": -3.391, "VASP_eV": {"H and Se at 400 eV": -3.368, "H_h_GW and Se_sv_GW at 900 eV": -3.388}}, {"distance_Å": 1.3, "all_electrons_eV": -4.212, "VASP_eV": {"H and Se at 400 eV": -4.196, "H_h_GW and Se_sv_GW at 900 eV": -4.21}}, {"distance_Å": 1.4, "all_electrons_eV": -4.555, "VASP_eV": {"H and Se at 400 eV": -4.551, "H_h_GW and Se_sv_GW at 900 eV": -4.556}}, {"distance_Å": 1.5, "all_electrons_eV": -4.599, "VASP_eV": {"H and Se at 400 eV": -4.6, "H_h_GW and Se_sv_GW at 900 eV": -4.601}}]}, "run_times": ["a free atom's levels in PySCF, in r²SCAN and then Hartree–Fock, to choose its frozen core, 2 runs (1 atoms): 2 to 7 s each on 16 vCPUs (AMD EPYC).", "all-electron runs of a free atom in PySCF: a search of its configurations in r²SCAN, and then LDA, PBE0, ωB97M-V, Hartree–Fock, MP2 and CCSD(T), 2 runs (1 atoms): 9 to 234 s each on 16 vCPUs (AMD EPYC).", "all-electron runs of the pair at each distance in PySCF: a search of its configurations in r²SCAN, and then LDA, PBE0, ωB97M-V, Hartree–Fock, MP2 and CCSD(T) (2 atoms): 1,649 s on 16 vCPUs (AMD EPYC).", "a search of the pair's configurations, in all-electron Hartree–Fock in PySCF (2 atoms): 26 s on 16 vCPUs (AMD EPYC).", "all-electron r²SCAN single points without spin in PySCF, of the pair and its atoms (2 atoms): 17 s on 16 vCPUs (AMD EPYC)."]}